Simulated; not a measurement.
{"material": "amorphous Hf₆₃La₃₇ oxide", "family": "amorphous high-κ oxides", "design": {"base": "Hf", "second": "La", "second_percent": 37, "third": null, "third_percent": 0, "fourth": null, "fourth_percent": 0, "nitrogen": 0}, "nominal_atomic_percent": {"Hf": 22.38, "La": 13.14, "O": 64.48}, "method": "One cell of this glass, which learned potentials quenched from the melt and DFT then relaxed. One cell's values scatter about the glass's. Springs kept the hot anions from pairing. So fast a quench leaves more disorder than a real glass has, and the composition may really crystallise or unmix. VASP then calculated the cells in r²SCAN+rVV10 at one k-point, without spin. A cell counts as relaxed if no force is over 0.15 eV/Å. A learned potential proposes how the ions follow a strain or a field, and directions in which it slides are pinned. That can leave one cell's modulus a fifth too high. The moduli are Voigt's averages, an upper bound. Neighbours are counted within 1.32 times the cation's usual distance to its three nearest anions, and their means are over the cations. The mean bond length averages each kind of bond's median. The formation energy is from the elements' crystals and molecules, whose runs had their own cutoff and k-meshes, with no correction. The electrons' responses are plain r²SCAN's. The spectrum is of independent electrons on a finer mesh, with the empty bands raised by HSE06's shift. Tauc's line is fitted where α is 30,000 to 200,000 per cm, and no gap is given where it ends well below the cells' lowest transitions. The index is at 633 nm, from ε∞ in a finite field, with that spectrum's dispersion.", "check_against_measurements": {"summary": "Against measurements on dense films and bulk glasses of oxides and oxynitrides, this method's mean error, and its root-mean-square error in a change, were: density 1% low and 5% (45 cases); Young's modulus 18% low and 21% (29 cases); index 1% high and 3% (34 cases); dielectric constant κ 3% low and 37% (76 cases); Tauc gap 13% low and 23% (31 cases, and 1 with no value). Over amorphous materials of all sorts, they were 1% high and 2% for 50 bond lengths, and 1% high and 13% for 53 coordination numbers. No formation energy or thermal conductivity was compared.", "properties": {"density": {"bar": "met", "least_change_taken_as_resolved": "12%"}, "Young's modulus": {"bar": "missed, with an error in a change of 21% (23% among films), against a bar of 11% and 64% for predicting no change", "least_change_taken_as_resolved": "26%"}, "refractive index": {"bar": "missed, with an error in a change of 4.1% among films, against a bar of 3.5% and 19% for predicting no change", "least_change_taken_as_resolved": "7%"}, "dielectric constant κ": {"bar": "missed, with an error in a change of 37% (45% among films), against a bar of 15% and 90% for predicting no change", "least_change_taken_as_resolved": "57%"}, "Tauc gap": {"bar": "missed, with an error in a change of 23%, against a bar of 9% and 39% for predicting no change", "least_change_taken_as_resolved": "26%"}, "mean bond length": {"bar": "missed, with an error in a change of 2.7% among films, against a bar of 2% and 22% for predicting no change", "least_change_taken_as_resolved": "4%"}, "mean coordination number": {"bar": "missed, with an error in a change of 13% (15% among films), against a bar of 10% and 69% for predicting no change", "least_change_taken_as_resolved": "17%"}}}, "known_limit": "In the comparison with measurements, five of nine films with much La or Zr had a calculated κ of 1.6 to 1.8 times the measured one, though two of LaLuO₃ had a third too little. So a rise in κ that comes from adding either may not be real.", "atoms_in_the_cell": {"Hf": 23, "La": 14, "O": 67}, "density_g_per_cm3": 8.125, "youngs_modulus_gpa": 120.025, "mean_coordination": 6.541, "mean_bond_length_angstrom": 2.265, "formation_energy_ev_per_atom": -3.769, "static_dielectric_constant": 19.84, "refractive_index": 2.069, "tauc_gap_ev": 5.367, "bulk_modulus_gpa": 121.793, "shear_modulus_gpa": 44.928, "electronic_dielectric_constant": 4.157, "hse06_gap_between_levels_at_gamma_ev": 5.105, "failures": [], "structure_from_the_learned_potential": {"cubic_cell_side_angstrom": 11.363, "positions_angstrom": {"Hf": [[10.148, 6.502, 0.951], [7.889, 4.478, 2.021], [4.864, 5.359, 8.447], [0.579, 8.637, 5.596], [6.332, 10.806, 1.202], [6.605, 4.314, 5.042], [8.465, 4.335, 7.663], [1.825, 6.659, 7.831], [4.661, 2.197, 3.226], [5.675, 8.054, 3.699], [9.41, 2.589, 5.118], [0.696, 9.099, 0.074], [6.076, 11.011, 9.091], [1.318, 5.27, 10.643], [4.237, 8.922, 6.577], [2.022, 3.878, 2.044], [7.433, 5.736, 10.556], [10.256, 7.363, 9.123], [2.452, 7.858, 3.023], [10.371, 1.765, 2.31], [8.549, 9.552, 10.576], [2.801, 0.371, 1.379], [0.644, 1.466, 10.829]], "La": [[4.858, 5.591, 1.409], [4.471, 2.077, 7.02], [4.538, 2.539, 10.672], [0.453, 3.188, 7.757], [8.339, 2.194, 10.726], [8.189, 7.988, 6.387], [10.637, 5.605, 4.485], [1.421, 0.575, 4.898], [3.396, 5.464, 5.086], [9.566, 9.813, 3.15], [9.772, 11.194, 7.614], [4.104, 8.446, 10.748], [6.845, 0.015, 4.95], [2.267, 10.952, 8.316]], "O": [[10.916, 3.16, 3.744], [2.221, 8.481, 6.899], [6.077, 8.875, 5.611], [10.554, 9.384, 10.054], [10.226, 1.223, 0.305], [8.382, 10.466, 0.99], [10.131, 4.302, 6.36], [9.076, 4.898, 0.175], [3.891, 3.728, 8.812], [6.995, 6.248, 1.215], [2.187, 1.748, 6.868], [6.733, 4.498, 8.862], [2.817, 5.793, 2.761], [0.436, 10.444, 6.481], [11.247, 7.61, 7.375], [6.274, 0.842, 10.978], [4.511, 7.863, 2.083], [4.785, 9.441, 8.502], [6.608, 3.973, 0.146], [6.0, 0.85, 2.555], [4.281, 10.501, 0.888], [10.648, 1.568, 6.28], [11.078, 0.14, 3.205], [0.306, 0.796, 8.992], [2.633, 1.085, 10.802], [5.604, 2.263, 4.983], [6.528, 0.271, 7.267], [5.49, 6.417, 10.18], [8.818, 6.003, 8.826], [0.479, 5.173, 1.25], [9.395, 2.933, 8.758], [3.631, 10.769, 6.26], [2.805, 6.279, 9.57], [8.799, 1.149, 3.902], [6.441, 9.524, 10.71], [5.1, 4.444, 6.496], [8.666, 2.701, 1.666], [1.435, 9.422, 3.922], [10.122, 7.99, 4.85], [1.303, 6.895, 4.554], [0.162, 7.049, 10.788], [9.318, 5.988, 2.652], [0.325, 5.59, 8.838], [0.835, 3.36, 10.213], [8.808, 7.467, 10.917], [2.09, 9.244, 9.933], [6.811, 9.591, 2.986], [8.754, 8.737, 8.436], [4.471, 0.828, 8.969], [10.656, 8.415, 1.554], [7.654, 5.663, 6.216], [1.816, 5.075, 6.684], [0.988, 2.185, 1.584], [3.633, 2.383, 1.462], [4.032, 6.791, 7.251], [7.746, 2.946, 6.297], [1.058, 10.933, 0.757], [2.939, 4.524, 0.346], [5.914, 6.156, 4.144], [3.841, 8.055, 4.581], [3.25, 0.617, 3.344], [8.349, 4.118, 4.021], [5.918, 3.914, 2.899], [8.213, 11.236, 9.473], [2.161, 8.141, 1.071], [2.966, 3.394, 3.814], [8.698, 10.199, 5.651]]}}, "structure_relaxed_by_dft": {"cubic_cell_side_angstrom": 11.333, "positions_angstrom": {"Hf": [[10.123, 6.476, 0.945], [7.872, 4.471, 2.018], [4.836, 5.345, 8.423], [0.58, 8.615, 5.572], [6.309, 10.757, 1.205], [6.59, 4.294, 5.023], [8.432, 4.304, 7.651], [1.812, 6.66, 7.815], [4.653, 2.182, 3.221], [5.661, 8.031, 3.682], [9.399, 2.599, 5.098], [0.69, 9.064, 0.066], [6.056, 10.981, 9.07], [1.328, 5.261, 10.623], [4.227, 8.901, 6.55], [2.014, 3.863, 2.055], [7.411, 5.723, 10.515], [10.224, 7.338, 9.095], [2.45, 7.839, 3.001], [10.343, 1.755, 2.298], [8.519, 9.514, 10.55], [2.778, 0.374, 1.379], [0.646, 1.463, 10.798]], "La": [[4.857, 5.557, 1.428], [4.45, 2.073, 6.996], [4.536, 2.541, 10.65], [0.462, 3.185, 7.745], [8.31, 2.18, 10.716], [8.172, 7.968, 6.369], [10.597, 5.599, 4.482], [1.415, 0.582, 4.886], [3.376, 5.455, 5.076], [9.532, 9.785, 3.151], [9.752, 11.178, 7.607], [4.092, 8.412, 10.712], [6.831, 0.022, 4.942], [2.27, 10.915, 8.293]], "O": [[10.915, 3.158, 3.724], [2.213, 8.482, 6.881], [6.065, 8.863, 5.589], [10.521, 9.35, 10.012], [10.2, 1.211, 0.304], [8.362, 10.449, 0.987], [10.103, 4.288, 6.35], [9.043, 4.878, 0.169], [3.852, 3.721, 8.792], [6.987, 6.246, 1.214], [2.18, 1.758, 6.843], [6.702, 4.458, 8.846], [2.789, 5.773, 2.759], [0.431, 10.413, 6.46], [11.203, 7.591, 7.337], [6.252, 0.838, 10.956], [4.485, 7.842, 2.072], [4.763, 9.425, 8.481], [6.569, 3.968, 0.164], [5.982, 0.832, 2.559], [4.258, 10.462, 0.903], [10.63, 1.568, 6.254], [11.056, 0.132, 3.187], [0.314, 0.786, 8.964], [2.63, 1.082, 10.775], [5.597, 2.258, 4.971], [6.515, 0.287, 7.256], [5.482, 6.414, 10.138], [8.785, 5.978, 8.798], [0.471, 5.149, 1.25], [9.361, 2.907, 8.74], [3.642, 10.758, 6.224], [2.813, 6.262, 9.541], [8.789, 1.157, 3.873], [6.42, 9.489, 10.689], [5.093, 4.444, 6.483], [8.644, 2.698, 1.664], [1.432, 9.4, 3.897], [10.087, 7.969, 4.827], [1.301, 6.877, 4.544], [0.152, 7.025, 10.76], [9.289, 5.971, 2.644], [0.323, 5.595, 8.823], [0.835, 3.358, 10.187], [8.782, 7.435, 10.884], [2.066, 9.188, 9.879], [6.8, 9.564, 2.972], [8.699, 8.704, 8.425], [4.459, 0.833, 8.95], [10.623, 8.392, 1.545], [7.645, 5.648, 6.199], [1.802, 5.071, 6.671], [0.995, 2.16, 1.578], [3.623, 2.392, 1.466], [4.022, 6.794, 7.226], [7.726, 2.927, 6.269], [1.051, 10.898, 0.736], [2.941, 4.52, 0.349], [5.901, 6.134, 4.115], [3.832, 8.041, 4.568], [3.249, 0.612, 3.337], [8.342, 4.117, 4.014], [5.91, 3.893, 2.899], [8.19, 11.203, 9.456], [2.148, 8.078, 1.04], [2.964, 3.38, 3.828], [8.692, 10.184, 5.632]]}}, "run_times": ["melt and quench on the learned potential PET-MAD-S 1.6 (with VASP's single points, to correct its pressure), 4 runs (96 to 104 atoms): 7,041 to 9,877 s each on 4 vCPUs (AMD EPYC).", "r²SCAN+rVV10 relaxation in VASP, 6 runs (96 to 104 atoms): 452 to 1,017 s each on 16 vCPUs (AMD EPYC, Intel Xeon).", "r²SCAN response to a field in VASP, 4 runs (96 to 104 atoms): 1,538 to 3,957 s each on 16 vCPUs (AMD EPYC, Intel Xeon).", "r²SCAN+rVV10 force constants in VASP, 4 runs (96 to 104 atoms): 1,028 to 1,432 s each on 16 vCPUs (AMD EPYC, Intel Xeon).", "r²SCAN+rVV10 elastic constants in VASP, 6 runs (96 to 104 atoms): 1,562 to 4,080 s each on 16 vCPUs (AMD EPYC, Intel Xeon).", "HSE06 levels in VASP, 4 runs (96 to 104 atoms): 361 to 638 s each on 16 vCPUs (AMD EPYC, Intel Xeon).", "r²SCAN optical spectrum in VASP, 4 runs (96 to 104 atoms): 696 to 1,396 s each on 16 vCPUs (AMD EPYC, Intel Xeon).", "melt and quench on the learned potential PET-MAD-S 1.6, 2 runs (96 to 104 atoms): 5,240 to 7,684 s each on 4 vCPUs (AMD EPYC).", "r²SCAN response to a field in VASP (again, by damped steps, as the Born charges had missed their sum rule) (96 atoms): 2,669 s on 16 vCPUs (AMD EPYC)."]}